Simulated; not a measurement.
{"formula": "LiPbPO4", "space_group": "Pna2_1", "property": "refractive index and optical absorption", "method": {"name": "r²SCAN by independent particles, moved to HSE06's gap, without excitons, local fields, phonons or spin–orbit coupling", "program": "dft", "known_error": "In our tests on 54 crystals with direct gaps over 1.2 eV, it missed the refractive index measured below the gap by 3% on average, while Abbe numbers were about a quarter too high, and absorption near the edge was often only half the measured."}, "notes": ["If p, d or f levels of Pb form a band edge, spin–orbit coupling mixes them, which can brighten a weak or forbidden transition, though not one that parity forbids, and can shrink the spread between polarisations.", "The onsets share the error of HSE06's gap. In our tests on 56 compounds of Tl, Pb or Bi, HSE06 without spin–orbit coupling missed the measured gap by 0.5 eV on average, and was usually too wide.", "Coordinates of k are in the reciprocal axes of the conventional cell.", "The remaining notes are on the crystal's structure and ground state.", "The gap in r²SCAN is typically 20 to 30% too narrow, by our tests.", "With spin–orbit coupling a gap in r²SCAN is usually too narrow, so it needn't be nearer the real one than the gap without."], "caution": "Some of these results are doubtful; see the notes after them.", "structure": {"cell": {"a": 8.004, "b": 18.625, "c": 4.949}, "sites": [["Li", "4a", 0.01, 0.0567, 0.0025], ["Li", "4a", 0.1773, 0.6518, 0.5], ["Pb", "4a", 0.0306, 0.2281, 0.5367], ["Pb", "4a", 0.1752, 0.4463, 0.5552], ["P", "4a", 0.2111, 0.3205, 0.996], ["P", "4a", 0.2332, 0.0712, 0.4996], ["O", "4a", 0.053, 0.3529, 0.8617], ["O", "4a", 0.0845, 0.0328, 0.367], ["O", "4a", 0.1066, 0.5269, 0.9269], ["O", "4a", 0.1365, 0.8656, 0.4184], ["O", "4a", 0.1909, 0.3174, 0.3057], ["O", "4a", 0.2147, 0.0745, 0.8078], ["O", "4a", 0.2302, 0.243, 0.8833], ["O", "4a", 0.248, 0.6478, 0.8824]], "relaxed_in": "r²SCAN", "starting_structure": "a measured one from the Crystallography Open Database"}, "values": {"refractive_index_at_long_wavelengths": 1.83, "electronic_permittivity": 3.37, "refractive_index_at_589_nm": 1.87, "refractive_index_at_589_nm_by_polarisation": {"along a": 1.86, "along b": 1.87, "along c": 1.87}, "birefringence_at_long_wavelengths": 0.009, "birefringence_at_589_nm": 0.011, "abbe_number": 37, "onset_of_direct_absorption_at_1_per_μm_eV": 5.25, "onset_above_band_gap_eV": 0.46, "onset_of_direct_absorption_at_10_per_μm_eV": 5.74, "direct_absorption_at_589_nm_per_μm": 0, "efficiency_of_an_ideal_solar_cell_0.5_μm_thick_by_direct_absorption_percent": 0.0}, "ground_state": {"method": "r²SCAN", "program": "dft", "energy_above_hull_meV_per_atom": 0, "magnetic_order": "none"}, "notes_on_the_results": {"notes": ["Every transition is moved up by 0.87 eV, which makes the least direct gap 5.16 eV, as in HSE06. The band gap in HSE06 is 4.79 eV, and without phonons nothing is absorbed between the two.", "The transition across r²SCAN's least direct gap, at the zone-boundary point k = (0, 0.5, 0.5), is weak: its Kane energy 2|p|²/m is 0.01 eV, as a mean over polarisations (0.00 along a, 0.03 along b and 0.00 along c). Several states lie at each end, and the Kane energy is summed over those at one end. The first transition at that point whose mean Kane energy is 1 eV or more lies 0.11 eV higher.", "Some polarisation reaches 1 per μm at 5.23 eV, and at 5.55 eV all of them do, a spread of 0.31 eV. By axis, it is first reached at 5.50 eV along a, 5.55 eV along b and 5.23 eV along c.", "Up to 12 eV, the mean ε₂, smoothed by 0.1 eV, has a peak of 4.8 at 7.7 eV.", "Spin–orbit coupling, which is left out, narrows the least direct gap by 0.33 eV, and may move the onsets by as much.", "The remaining notes are on the crystal's structure and ground state.", "The ground state's band edges weren't searched for again with spin–orbit coupling, so its gap with that may be too wide."]}, "run_times": {"this_property": ["HSE06 single point with band energies (56 atoms, 8 k-points, bands at 4 k-points): 41 s on 32 vCPUs (AMD EPYC).", "r²SCAN single point with independent-particle optics (56 atoms, 24 k-points, 12-point k-mesh for the optics, 345 bands, k·p interpolation between the k-points): 64 s on 16 vCPUs (AMD EPYC).", "r²SCAN single point with independent-particle optics (56 atoms, 24 k-points, 1 k-point for the optics, 94 empty bands): 45 s on 16 vCPUs (AMD EPYC).", "Together these used 51 vCPU-minutes."]}}